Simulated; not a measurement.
{"what": "The passage of one Cr atom through monolayer 1H-NbS₂ with no defect.", "series": ["Metals through monolayer 1H-NbS₂ with no defect (the metal changes)", "Cr through openings in monolayer 1H-NbS₂ (the opening changes)", "Cr through sheets with no defect (the sheet changes)"], "method": "Plane-wave PAW DFT in our DFT code, with a smooth cutoff about 480 eV, Gaussian smearing of 0.1 eV, a dipole correction and a search for lower electronic states at each minimum and top. Structures, and every value that names no other method, are from rev-vdW-DF2 on a shifted 2×2 k-mesh, at its own lattice constant. The values of r²SCAN+rVV10, RPBE are single points at those structures, and not their own minima or saddles. RPBE has no dispersion. In our tests r²SCAN+rVV10 made cells of this sheet magnetic with no guest, which is probably false and makes that method's values noisy. Each value under energies includes the change that rev-vdW-DF2 gave on a shifted 4×4 k-mesh. The periodic cell is neutral, with one guest, and the sheet free-standing, with no substrate, metal film or field. Energies are static, with no zero-point or thermal terms, and with collinear spin and no spin–orbit coupling.", "search": "The learned potential PET-MAD-S 1.6 proposed the structures: it dropped the atom on up to ten spots of each face (or of one, where they're alike) and put it at 16 random places in the sheet, all within 2.5 Å of the cell's middle, and relaxed 15 ways through, of which 2 had their minima relaxed in DFT. The minima and tops given here were then relaxed in rev-vdW-DF2, with every atom free and the cell fixed, the tops by a climbing elastic band. The atom was also dropped on any of the usual sites that those lacked in rev-vdW-DF2 itself. The path is the lowest over all those hops, which may be joined through copies by symmetry. Hops that looked far lower than the highest weren't climbed. No path was tried on which the atom stays behind in place of one of the sheet's, so a lower route may exist.", "lab_check": "The barriers are unchecked, as we found no measured one for a metal's passage through a known opening. Against related measurements, mostly on supported sheets or bulk crystals, r²SCAN+rVV10 missed two of our marks. Taking a top under the free atom's energy plus 0.3 eV as passable, it gave 4 of 5 reported outcomes (3 of them inferred with DFT's help), but not the only one that was blocked, Au at bilayer silica. For K on graphene it gave a binding 46% (0.46 eV) stronger, and a height just over 7% lower, than those on graphite, against marks of 25% and 7%. It met our marks on 6 bond lengths in graphene's holes (1.2% off on average; 4 are EXAFS fits of N-doped carbon powders) and on adatoms' sites and magnetism (5 of 6 right, but not Co's site).", "known_errors": "The search can miss a lower path or minimum. A second one, with other random starts and twice the effort, moved 5 of 58 random cases' barriers by over 0.1 eV: one down by 0.4 eV (53%), and four up by 8 to 14%. Another learned potential led DFT to a barrier over 0.1 eV lower in 2 of 27 (by 4 to 5%), and to such a deeper minimum in 1 of 28 (by 7% of its binding). Cells about twice as large moved 10 barriers by 0.05 eV on average (1.5% of their mean, but 45% of the smallest), and their binding energies by up to 7%, though the cases that depend most on the k-mesh weren't among them. In 4 cases VASP, on the same structures, differed by up to 0.02 eV in the barrier (at most 8%) and up to 0.13 eV in the binding energy (29% of that one).", "definitions": "A minimum counts if the guest has pulled none of the sheet's atoms from its place, or else only where no other was found. A landing is the lowest such one that an atom dropped from that side relaxed into, which can lie within the sheet, or at which the proposed paths stopped at over 2.1 Å from the middle on that side, if the way from there has the same top. A barrier is the path's top over that landing, so it leaves out the energy to get away again afterwards. The binding energy is the free atom's and the empty sheet's, less that of the deepest minimum that counts, which needn't lie on the path. A height is over the sheet's middle plane, as that lies about the atom. The solid metal is antiferromagnetic bcc Cr.", "empty_sheet": {"cell": "Nb16S32", "unstrained_lattice_constant_A": 3.332, "faces_are_alike": true, "widest_straight_channel_radius_to_the_nuclei_A": 1.91, "cell_moment_muB": {"rev-vdW-DF2": 0.0, "r²SCAN+rVV10": 0.0, "RPBE": 0.03}, "work_function_of_the_upper_face_eV": 6.26}, "free_atom_moment_muB": {"rev-vdW-DF2": 6.0, "r²SCAN+rVV10": 6.0, "RPBE": 6.0}, "outcome": "In rev-vdW-DF2 the cell's moment is 2 μB at the upper landing and 0 at the top, so the barrier assumes that the spin changes freely on the way.", "energies": {"barrier_from_above_eV": {"rev-vdW-DF2": 2.71, "r²SCAN+rVV10": 3.55, "RPBE": 2.86}, "binding_energy_eV": {"rev-vdW-DF2": 4.03, "r²SCAN+rVV10": 3.41, "RPBE": 3.27}, "top_over_the_free_atom_eV": {"rev-vdW-DF2": -1.32, "r²SCAN+rVV10": 0.14, "RPBE": -0.41}, "deepest_minimum_over_the_solid_metal_eV": {"rev-vdW-DF2": 0.31}, "top_over_the_solid_metal_eV": {"rev-vdW-DF2": 3.02}}, "agreement": {"barrier_from_above": "The 3 functionals span 0.84 eV (31% of rev-vdW-DF2's value), and agree on the sign.", "binding_energy": "The 3 functionals span 0.76 eV (19% of rev-vdW-DF2's value), and agree on the sign.", "top_over_the_free_atom": "The 3 functionals span 1.46 eV (111% of rev-vdW-DF2's value), and differ in sign."}, "rates": {"about": "log₁₀ of the passages a second of an atom at the upper landing, by Arrhenius's law with an assumed, and not calculated, attempt frequency of 10¹³ per second. It leaves out getting away on the far side, and the atom's leaving by easier ways.", "at_100_C": {"rev-vdW-DF2": -23.6, "r²SCAN+rVV10": -34.9, "RPBE": -25.6, "spread_in_decades": 11.3}, "at_400_C": {"rev-vdW-DF2": -7.3, "r²SCAN+rVV10": -13.6, "RPBE": -8.4, "spread_in_decades": 6.3}}, "landing_from_above": {"height_A": 2.19, "nearest_neighbours_A": {"S": [2.18, 2.18, 2.18], "Nb": [2.92, 2.92, 2.93]}, "guest_hirshfeld_moment_muB": 2.69, "guest_bader_charge_e": 0.94, "largest_move_of_a_sheet_atom_A": 0.19, "cell_moment_muB": {"rev-vdW-DF2": 2.5, "r²SCAN+rVV10": 2.13, "RPBE": 3.09}, "work_function_of_the_upper_face_eV": 5.73}, "top_of_the_path": {"height_A": -0.0, "nearest_neighbours_A": {"S": [2.21, 2.21, 2.27, 2.27], "Nb": [2.58, 2.58, 2.73, 3.2]}, "guest_hirshfeld_moment_muB": 0.27, "guest_bader_charge_e": 0.87, "sheet_bonds_opened": ["Nb–S from 2.49 to 4.06 Å", "Nb–S from 2.49 to 4.06 Å"], "largest_move_of_a_sheet_atom_A": 1.31, "cell_moment_muB": {"rev-vdW-DF2": 0.28, "r²SCAN+rVV10": 0.26, "RPBE": 0.47}, "about_the_moments": "On the finer k-mesh rev-vdW-DF2 gives the cell 0.0 μB, so these moments, and the splitting of any levels, come partly from the coarser one.", "work_function_of_the_upper_face_eV": 5.9, "energy_of_bending_the_sheet_alone_eV": 4.0}, "path": {"about": "From above to below, in rev-vdW-DF2, without the finer mesh. Energies count from the landing from above, and the images' include the smearing's entropy.", "steps": [{"minimum_eV": 0.0, "height_A": 2.19, "nearest_neighbours_A": {"S": [2.18, 2.18, 2.18], "Nb": [2.92, 2.92, 2.93]}}, {"hop": "climbed", "top_eV": 1.42, "images_height_A": [2.19, 1.92, 1.45, 1.12, 1.1], "images_eV": [0.0, 0.79, 1.42, 1.25, 0.99], "images_cell_moment_muB": [2.5, 1.8, 1.4, 0.0, 0.0]}, {"minimum_eV": 0.98, "height_A": 1.1, "nearest_neighbours_A": {"S": [2.09, 2.33, 2.33, 2.4], "Nb": [2.58, 2.58, 3.06, 3.16]}}, {"hop": "a copy of another by symmetry", "top_eV": 2.59, "images_height_A": [1.1, 1.13, 1.15, 1.04, 0.7, 0.34, 0.06, -0.13, -0.3], "images_eV": [0.99, 1.25, 1.11, 1.15, 1.24, 1.38, 2.34, 2.6, 2.53], "images_cell_moment_muB": [0.0, 0.0, 0.3, 0.2, 0.4, 0.2, 1.0, 0.3, 0.6], "its_dips_relaxed": [{"minimum_eV": 1.08, "height_A": 1.22, "nearest_neighbours_A": {"S": [2.15, 2.25, 2.25, 2.32], "Nb": [2.56, 3.01, 3.02]}}]}, {"minimum_eV": 2.51, "height_A": -0.3, "nearest_neighbours_A": {"S": [2.2, 2.25, 2.3, 2.31, 2.56], "Nb": [2.59, 2.63, 2.77, 3.2]}}, {"hop": "climbed", "top_eV": 2.73, "images_height_A": [-0.3, -0.15, -0.0, 0.15, 0.3], "images_eV": [2.53, 2.63, 2.74, 2.63, 2.53], "images_cell_moment_muB": [0.6, 0.5, 0.3, 0.4, 0.6]}, {"minimum_eV": 2.51, "height_A": 0.3, "nearest_neighbours_A": {"S": [2.2, 2.25, 2.3, 2.31, 2.56], "Nb": [2.59, 2.63, 2.77, 3.2]}}, {"hop": "climbed", "top_eV": 2.59, "images_height_A": [0.3, 0.13, -0.06, -0.34, -0.7, -1.04, -1.15, -1.13, -1.1], "images_eV": [2.53, 2.6, 2.34, 1.38, 1.24, 1.15, 1.11, 1.25, 0.99], "images_cell_moment_muB": [0.6, 0.3, 1.0, 0.2, 0.4, 0.2, 0.3, 0.0, 0.0], "its_dips_relaxed": [{"minimum_eV": 1.08, "height_A": -1.22, "nearest_neighbours_A": {"S": [2.15, 2.25, 2.25, 2.32], "Nb": [2.56, 3.01, 3.02]}}]}, {"minimum_eV": 0.98, "height_A": -1.1, "nearest_neighbours_A": {"S": [2.09, 2.33, 2.33, 2.4], "Nb": [2.58, 2.58, 3.06, 3.16]}}, {"hop": "climbed", "top_eV": 1.52, "images_height_A": [-1.1, -1.57, -1.81, -1.98, -2.19], "images_eV": [0.99, 1.51, 1.27, 0.55, 0.0], "images_cell_moment_muB": [0.0, 2.0, 1.6, 2.4, 2.5]}, {"minimum_eV": 0.0, "height_A": -2.19, "nearest_neighbours_A": {"S": [2.18, 2.18, 2.18], "Nb": [2.92, 2.92, 2.93]}}], "higher_paths_tops_eV": [2.77, 2.77]}, "structures": {"about": "Cartesian positions in Å, from rev-vdW-DF2, of the guest and of 24 of the sheet's atoms about its way.", "cell": [[13.329, 0.0, 0.0], [-6.664, 11.543, 0.0], [0.0, 0.0, 17.0]], "empty": ["Nb 0.02 1.92 0.00", "S 1.66 0.96 1.58", "S 1.66 0.96 -1.58", "Nb -1.67 4.81 0.00", "S -0.01 3.85 1.56", "S -0.01 3.85 -1.56", "Nb 1.66 -0.95 0.00", "S 3.32 -1.92 1.56", "S 3.32 -1.92 -1.56", "Nb 3.31 1.93 0.00", "S -5.00 0.96 1.58", "S -5.00 0.96 -1.58", "Nb -5.00 -0.96 0.00", "S -3.34 -1.92 1.56", "S -3.34 -1.92 -1.56", "Nb -3.35 1.93 0.00", "S -1.67 0.96 1.55", "S -1.67 0.96 -1.55", "S -3.33 3.85 1.58", "S -3.33 3.85 -1.58", "Nb -0.02 -3.84 0.00", "Nb -1.66 -0.98 0.00", "S 0.00 -1.92 1.57", "S 0.00 -1.92 -1.57"], "landing_from_above": ["Cr 0.00 0.00 2.25", "Nb 0.00 1.95 0.07", "S 1.81 1.04 1.64", "S 1.65 0.95 -1.49", "Nb -1.66 4.79 0.00", "S 0.00 3.88 1.60", "S 0.00 3.83 -1.55", "Nb 1.69 -0.98 0.07", "S 3.36 -1.94 1.60", "S 3.32 -1.91 -1.55", "Nb 3.38 1.95 -0.02", "S -5.05 0.98 1.53", "S -5.00 0.95 -1.59", "Nb -4.98 -0.95 0.00", "S -3.36 -1.94 1.60", "S -3.32 -1.92 -1.55", "Nb -3.38 1.95 -0.02", "S -1.82 1.05 1.63", "S -1.65 0.95 -1.49", "S -3.37 3.88 1.53", "S -3.32 3.85 -1.59", "Nb 0.00 -3.91 -0.02", "Nb -1.69 -0.98 0.07", "S 0.00 -2.09 1.63", "S 0.00 -1.90 -1.49"], "top_of_the_path": ["Cr -0.51 0.29 0.00", "Nb 0.52 2.38 1.12", "S 1.99 0.74 1.93", "S 1.32 1.11 -1.07", "Nb -1.73 4.90 0.27", "S -0.03 4.41 2.11", "S -0.04 3.73 -1.00", "Nb 1.86 -1.07 0.00", "S 3.38 -1.99 1.59", "S 3.42 -1.93 -1.59", "Nb 3.40 1.89 0.13", "S -4.94 0.89 1.45", "S -5.00 1.05 -1.67", "Nb -5.11 -0.95 -0.27", "S -3.25 -1.83 1.00", "S -3.83 -2.18 -2.11", "Nb -3.28 1.89 0.00", "S -1.54 1.26 1.70", "S -1.86 0.71 -1.70", "S -3.40 3.80 1.67", "S -3.25 3.84 -1.45", "Nb 0.06 -3.89 -0.13", "Nb -1.80 -1.64 -1.12", "S -0.31 -1.70 1.07", "S 0.36 -2.09 -1.93"]}, "run_times": ["relaxation with rev-vdW-DF2 in our DFT code (3 atoms): 11 s on 8 vCPUs (AMD EPYC).", "starting structures, relaxed by the learned potential PET-MAD-S 1.6 (48 atoms): 43 s on 4 vCPUs (AMD EPYC).", "rev-vdW-DF2 relaxations in our DFT code, with searches for lower electronic states, 11 runs (48 to 49 atoms): 61 to 507 s each on 16 vCPUs (AMD EPYC).", "a search for resting places and paths, by the learned potential PET-MAD-S 1.6 (49 atoms): 475 s on 8 vCPUs (Intel Xeon).", "rev-vdW-DF2 climbing elastic band in our DFT code, with a search for lower electronic states at its top, 5 runs (49 atoms): 563 to 1,111 s each on 16 vCPUs (AMD EPYC).", "single points in our DFT code, with searches for lower electronic states, by rev-vdW-DF2, r²SCAN+rVV10, RPBE, 4 runs (1 to 49 atoms): 72 to 1,467 s each on 16 vCPUs (AMD EPYC).", "single points in our DFT code, with searches for lower electronic states, by rev-vdW-DF2 (48 atoms): 87 s on 16 vCPUs (AMD EPYC).", "rev-vdW-DF2 relaxation of the solid metal in our DFT code (2 atoms): 17 s on 8 vCPUs (AMD EPYC)."]}